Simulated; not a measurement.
{"property": "XPS core-level shifts at a defect", "host": "monoclinic ZrO₂", "formula": "ZrO2", "space_group": "P2_1/c", "defect": "Ga on a site of Zr next to Ti on a site of Zr", "symbol": "Ga_Zr–Ti_Zr(-1)", "charge": -1, "series": ["Core-level shifts of Ga in monoclinic ZrO₂", "Core-level shifts of Ti in monoclinic ZrO₂", "Core-level shifts of the host's atoms around a guest on a site of Zr next to Ti on a site of Zr in monoclinic ZrO₂"], "method": "Every value is calculated by DFT, and not measured, in the plane-wave PAW program VASP 6.6.1. The cell has 144 sites, on a lattice from r²SCAN in our DFT code, with one mean-value k-point, a cutoff of 410 eV, a finer grid for the density than usual and the PAW files Ga_d_GW, O, Ti_sv and Zr_sv. The start is the lowest state of this charge in an earlier search of many sites, shapes and spins, in r²SCAN and HSE06. Its relaxation is in the meta-GGA r²SCAN, as a closed shell. That state's bonds, charges and core levels are used to choose at most three atoms, within 5.5 Å of the defect. On that structure, r²SCAN, the screened hybrid HSE06 and the GGA PBEsol give each one's binding energy as the difference of two total energies (ΔSCF), without and with a whole core hole. Its electron leaves the cell, the valence electrons relax, and the atoms and the other core electrons are held. The hole has no spin, and there is no spin–orbit coupling. Such an energy holds a constant of the PAW file, so only its shift is given, from a reference in the same supercell. Our own code aligns each cell with the perfect one by its far atoms' core levels, and takes out the potential of a charged defect's images, as Kumagai and Oba's point charges (Phys. Rev. B 89, 195205) in the crystal's calculated static permittivity. Bader charges are from critic2, with the smooth valence density summed in the whole density's basins, so they can differ from all-electron ones. The warm-ups start from neutral atoms' density, which in a charged cell draws a harmless warning from VASP's mixer (BRMIX).", "definitions": "A positive shift is to a higher binding energy. It's that between two peaks of one sample, with one Fermi level, in the limit of few defects. A defect that moves the Fermi level also moves all the peaks together, which isn't counted. A charged defect's own potential is counted, with no screening by free carriers or by a nearby defect of the other sign. The initial-state part is from the Kohn–Sham core level in the ground state, and the screening part is the rest, which is negative where the electrons screen the hole better than at the reference. The final state is the one that an SCF with a closed shell reached, and there are no satellites, widths or intensities. Few atoms lie beside a dilute defect, so a shift doesn't show that its peak could be seen. A small v is a vacancy.", "lab_check": "This method missed its lab check, whose mark was a mean miss of 25%. On 36 shifts of a host's atom with one or two known bonds changed, r²SCAN's mean miss was 0.63 eV, or 56% of the measured shifts' mean size (59% in HSE06 and 52% in PBEsol). Of the 34 that were measured at 0.3 eV or more, it gave 33 the right sign and 1 almost no shift, but it gave the smaller shift of Si–H in silicon the wrong sign. All are lines of O, C, Si, Ge or As, so no metal's line was checked, and none was measured at a lone defect in a bulk crystal. They are of the same bond at a surface, at an interface or in a film, where its strain, screening and charge differ. Our shift was too large in 13 of the 14 where our defect was charged (mostly O–H), and too small in 15 of the 22 where it was neutral. On 6 shifts between two forms of a guest, mostly in heavily doped or implanted samples, r²SCAN's mean miss was 2.55 eV (89%), with every sign right. Most of that miss is from two shifts in SiO₂ between forms of opposite charge, which it made about 2.5 times too large.", "known_error": "In our tests in r²SCAN, a cell about twice as large moved 35 shifts at 16 charged defects by a mean 0.02 eV (1.5% of their mean size) and at most 0.08, and 12 shifts at 6 neutral ones by a mean 0.04 eV (6%) and at most 0.15, at a deep defect in silicon. A cutoff of 600 eV with harder PAW files for the light elements moved 20 shifts by a mean 0.01 eV (0.7%). Like atoms' core levels in the perfect cells differ by up to 0.04 eV, and mostly by under 0.01, so a shift of under 0.1 eV means little. Searching 61 defects again, with three times the random moves, found a lower state at 7 of their 183 stable charges (4%).", "lines": [{"line": "Ga 2p", "atom": "Ga1", "which": "the defect's own Ga", "neighbours_in_r²SCAN": "6 O at 1.93 to 2.47 Å", "Bader_charge_in_r²SCAN_e": 1.98, "against": "the line of Ga_Zr(-1) in the same crystal", "shift_eV": {"r²SCAN": 0.02, "HSE06": 0.02, "PBEsol": 0.03}, "agreement_between_methods": "The three methods agree that it's within 0.1 eV of zero. They span 0.01 eV.", "parts_in_r²SCAN_eV": {"initial_state": 0.03, "screening": -0.01}, "alignment_and_images_included_in_r²SCAN_eV": -0.04, "reference_sites_in_r²SCAN": [{"neighbours": "6 O at 1.93 to 2.25 Å", "Bader_charge_e": 1.99}]}, {"line": "Ti 2p", "atom": "Ti2", "which": "the defect's own Ti", "neighbours_in_r²SCAN": "7 O at 1.88 to 2.40 Å", "Bader_charge_in_r²SCAN_e": 2.32, "against": "the line of Ti_Zr(0) in the same crystal", "shift_eV": {"r²SCAN": -0.3, "HSE06": -0.32, "PBEsol": -0.29}, "agreement_between_methods": "The three methods agree on the sign. They span 0.03 eV, or 10% of their mean size.", "parts_in_r²SCAN_eV": {"initial_state": -0.33, "screening": 0.03}, "alignment_and_images_included_in_r²SCAN_eV": -0.23, "reference_sites_in_r²SCAN": [{"neighbours": "7 O at 1.88 to 2.33 Å", "Bader_charge_e": 2.32}]}, {"line": "O 1s", "atom": "O7", "which": "the O whose bonds the defect changes most, or one of several such, which is on or near a site of its own, 2.0 Å from the nearest part of the defect", "neighbours_in_r²SCAN": "1 Ti at 1.99 Å, 2 Zr at 2.15 to 2.21 Å and 1 Ga at 2.47 Å", "Bader_charge_in_r²SCAN_e": -1.28, "against": "the line of O on the same kind of site in the perfect crystal", "shift_eV": {"r²SCAN": -0.58, "HSE06": -0.61, "PBEsol": -0.57}, "shift_from_the_mean_line_of_all_its_sites_eV": {"r²SCAN": -0.35, "HSE06": -0.36, "PBEsol": -0.35}, "agreement_between_methods": "The three methods agree on the sign. They span 0.04 eV, or 7% of their mean size.", "parts_in_r²SCAN_eV": {"initial_state": -0.33, "screening": -0.25}, "alignment_and_images_included_in_r²SCAN_eV": -0.29, "reference_sites_in_r²SCAN": [{"is_this_atom's": true, "share": 0.5, "neighbours": "4 Zr at 2.15 to 2.27 Å", "Bader_charge_e": -1.36, "shift_from_the_mean_eV": 0.22}, {"share": 0.5, "neighbours": "3 Zr at 2.05 to 2.16 Å", "Bader_charge_e": -1.3, "shift_from_the_mean_eV": -0.22}]}], "structure_in_r²SCAN": {"shape": "One Ga lies on a 7-fold site of Zr, with 6 O at 1.93 to 2.47 Å. One Ti lies on a 7-fold site of Zr, with 7 O at 1.88 to 2.40 Å. Those two atoms are 4.02 Å apart.", "largest_force_eV_per_Å": 0.02, "triplet_above_the_closed_shell_at_this_structure_and_k_point_eV": 3.8, "nearest_and_most_shifted_atoms": {"columns": "atom, x, y and z (Å from the defect's middle), Bader charge (e), and initial-state shift (eV; Ga 2p, O 1s, Ti 2p and Zr 3d) from its own site in the perfect crystal, or for one of the defect's own atoms from its reference", "rows": ["Ga1 -0.244 -1.520 1.288 +1.98 +0.03", "Ti2 0.245 1.521 -1.288 +2.32 -0.33", "O3 -0.814 2.897 -0.566 -1.24 +0.18", "O4 -1.828 -0.448 1.059 -1.29 -0.24", "O5 -1.319 0.420 -1.559 -1.24 +0.00", "O6 -1.213 -3.007 2.098 -1.31 -0.21", "O7 0.977 0.200 0.004 -1.28 -0.33", "O8 0.552 -0.251 2.649 -1.34 -0.22", "O9 -0.889 -2.201 -0.542 -1.29 -0.30", "O10 -0.423 2.134 -3.137 -1.27 -0.05", "O11 1.360 -2.555 0.483 -1.35 -0.30", "O12 1.822 2.558 -2.189 -1.33 -0.18", "O13 1.407 -0.088 -2.520 -1.33 -0.29", "O14 1.502 2.622 0.430 -1.33 -0.41", "O15 1.177 -2.784 3.191 -1.32 -0.69", "Zr16 -2.567 -1.101 -0.836 +2.66 -0.20", "Zr17 -0.509 -3.705 4.004 +2.66 -0.32", "Zr18 1.699 -1.166 4.375 +2.66 -0.28"]}, "references": {"Ga_Zr(-1)": "One Ga lies on a 7-fold site of Zr, with 6 O at 1.93 to 2.25 Å.", "Ti_Zr(0)": "One Ti lies on a 7-fold site of Zr, with 7 O at 1.88 to 2.33 Å."}, "primitive_cell_Å": ["5.1534 0.0000 -0.0098", "0.0000 5.2249 0.0000", "-0.8617 0.0000 5.2606"], "supercell_matrix": [[-1, -2, -1], [1, -2, 1], [-2, 1, 1]], "nearest_image_Å": 12.5}, "run_times": ["r²SCAN relaxation in VASP, with core levels and a triplet's single point, 3 runs (144 atoms): 1,175 to 3,961 s each on 16 vCPUs (AMD EPYC, Intel Xeon).", "r²SCAN relaxation of the perfect cell in VASP, with core levels (144 atoms): 244 s on 16 vCPUs (Intel Xeon).", "r²SCAN single point in VASP, and its Bader charges in critic2, 4 runs (144 atoms): 414 to 572 s each on 16 vCPUs (AMD EPYC, Intel Xeon).", "r²SCAN single points without a core hole and with each, in VASP, from a semilocal warm-up, 4 runs (144 atoms): 432 to 1,690 s each on 16 vCPUs (AMD EPYC, Intel Xeon).", "HSE06 single point without a core hole, in VASP, from a semilocal warm-up, 4 runs (144 atoms): 681 to 1,337 s each on 16 vCPUs (AMD EPYC, Intel Xeon).", "HSE06 single point with a core hole, in VASP, from a semilocal warm-up, 7 runs (144 atoms): 877 to 9,714 s each on 16 vCPUs (AMD EPYC, Intel Xeon).", "PBEsol single points without a core hole and with each, in VASP, from a semilocal warm-up, 4 runs (144 atoms): 281 to 591 s each on 16 vCPUs (AMD EPYC, Intel Xeon).", "PBEsol single point without a core hole, in VASP, from a semilocal warm-up (144 atoms): 203 s on 16 vCPUs (AMD EPYC)."]}